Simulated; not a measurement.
{"formula": "Ti5NiRh4", "space_group": "P4/mmm", "property": "magnetic ground state among collinear orders", "method": {"name": "r²SCAN", "program": "dft", "known_error": "On metals of V to Ni other than oxides and halides in our tests, it told rightly whether a magnet has a net moment or is an antiferromagnet in 82 of 96, made strong magnets' net moments 14% too large on average, and gave moments to 13 of 22 that have no magnetic order. Its competing phases and elements may have used any of our builds. Put on one zero, their energies agreed within 0.13 meV per atom in nine of ten, but about one magnetic run in fifty ended in another state."}, "notes": ["The moments are spins alone, and a site's is that within a sphere whose radius is about 0.4 of its atom's shortest bond.", "Plain r²SCAN's moments in the antiferromagnetic metals that we tested were about right where the measured ones are large, but 1 to 2 μB too high where those are about 2 μB or less. Plain r²SCAN also gives moments, small or large, to many metals that have no magnetic order."], "caution": "Some of these results are doubtful; see the notes after them.", "structure": {"cell": {"a": 3.139, "c": 14.699}, "sites": [["Ti", "1a", 0, 0, 0], ["Ti", "2g", 0, 0, 0.2031], ["Ti", "2g", 0, 0, 0.4052], ["Ni", "1d", 0.5, 0.5, 0.5], ["Rh", "2h", 0.5, 0.5, 0.1011], ["Rh", "2h", 0.5, 0.5, 0.3045]], "relaxed_in": "r²SCAN", "starting_structure": "a calculated one from the Alexandria database"}, "values": {"magnetic_order": "antiferromagnetic", "kind_of_order_is_decided_in_this_method": false, "net_moment_μB_per_formula_unit": 0.0, "site_moments_μB": {"Ni": [0.6, -0.6]}, "list_of_orders": [{"order": "spins opposed in none of the Ni–Ti3 pairs at 2.61 Å, none of the Ni–Ni pairs at 3.14 Å and all of the Ti3–Ti3 pairs at 11.97 Å (0.4 μB on Ti and 0.4 μB on Ni)", "energy_meV_per_magnetic_atom": -2.2}, {"order": "parallel spins (0.4 μB on Ti and 0.4 μB on Ni)", "energy_meV_per_magnetic_atom": 0}, {"order": "the ground state's order (spins opposed in all of the Ni–Ni pairs at 3.14 Å)", "energy_meV_per_magnetic_atom": 1.4}]}, "ground_state": {"method": "r²SCAN", "program": "dft", "energy_above_hull_meV_per_atom": 50}, "notes_on_the_results": {"notes": ["A second start reached a lower form with another magnetic state, so the kind of order isn't decided.", "By their coarse meshes of k-points, the list's energies can be several meV off.", "In a separate calculation of its elastic constants at 0 K, a strain lowered the structure's energy, so it came out mechanically unstable. These values are for it undistorted.", "Started from a learned potential's guess instead, DFT relaxes the crystal into another form, with space group P4/mmm and 14.47 Å³ per atom, which is 12 meV per atom lower, and which the energy above the hull doesn't count. That form is ferromagnetic, with moments of up to 0.48 μB within atomic spheres.", "Spins are opposed in all of the Ni–Ni pairs at 3.14 Å and in none at 4.44 Å. The spins form alternating (111) layers, 2.2 Å apart.", "This is the lowest state found from 14 collinear starts. The list's distances and energies, per Ni, are from rougher runs with fewer k-points, on the structure relaxed from parallel spins. With the two compared states relaxed and with the full k-points, this state lies 6.3 meV per Ni below parallel spins. The order that is lowest in the list has no final run to set against this one, so the pattern of the opposed spins is in doubt. The list leaves out further states, from +6.0 up."]}}